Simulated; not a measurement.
{"formula": "KPbVO4", "space_group": "Pnma", "property": "band gap under pressure", "method": {"name": "r²SCAN, from cells of slightly less and more volume with the shape and atoms relaxed, at 0 K", "program": "dft", "known_error": "In our tests of r²SCAN on nine mostly stiff crystals without moments, the gap's dE/d ln V was on average 1.0 eV from the measured one and its dE/dP 7 meV per GPa, though a soft crystal's error per GPa can be many times that."}, "notes": ["The slopes leave out spin–orbit coupling, which can change them.", "The remaining notes are on the crystal's structure and ground state.", "In a chromate or an alkali metal's vanadate, the gap in r²SCAN can be too wide, as four were by 15 to 23% in our tests.", "With spin–orbit coupling a gap in r²SCAN is usually too narrow, so it needn't be nearer the real one than the gap without."], "caution": "Some of these results are doubtful; see the notes after them.", "structure": {"cell": {"a": 7.733, "b": 5.769, "c": 10.105}, "sites": [["K", "4c", 0.1839, 0.25, 0.0951], ["Pb", "4c", 0.0114, 0.25, 0.7178], ["V", "4c", 0.2502, 0.25, 0.4222], ["O", "4c", 0.0386, 0.25, 0.3859], ["O", "4c", 0.2764, 0.25, 0.5936], ["O", "8d", 0.1538, 0.5066, 0.8581]], "relaxed_in": "r²SCAN", "starting_structure": "a calculated one from the Materials Project"}, "values": {"gap_slope_with_pressure_meV_per_GPa": 15.6, "gap_slope_with_log_volume_eV": -0.59, "least_direct_gap_slope_with_log_volume_eV": -0.33, "hydrostatic_bulk_modulus_GPa": 37.6}, "ground_state": {"method": "r²SCAN", "program": "dft", "energy_above_hull_meV_per_atom": 0, "band_gap_eV": 3.6, "band_gap_with_spin_orbit_eV": 3.45, "magnetic_order": "none"}, "notes_on_the_results": {"notes": ["With 2% less and more volume (steps of 0.02 in ln V), and the shape and atoms relaxed, the pressure changes by +0.81 and −0.70 GPa, which is a bulk modulus of 37.6 GPa. Each 1% of volume changes a by 0.39%, b by 0.24% and c by 0.37%.", "The r²SCAN gap changes by +11 meV when squeezed and by −12 meV when stretched, so dE/d ln V is −0.59 eV and dE/dP is 15.6 meV per GPa.", "The least direct gap changes by +7 meV when squeezed and by −7 meV when stretched, so its dE/d ln V is −0.33 eV and its dE/dP is 8.9 meV per GPa.", "Its elastic constants didn't settle whether the structure is mechanically stable, and these results are for it with its symmetry kept.", "A slope of under 1 eV in the volume is within the method's error, so even its sign is unsure."]}, "run_times": {"this_property": ["r²SCAN relaxation in a fixed cell, 8 runs (28 atoms, 90 k-points): from 12 s (1 step) to 37 s (5 steps) on 16 vCPUs (AMD EPYC), summing to 3.3 min.", "r²SCAN single point with band energies, 3 runs (28 atoms, 24 k-points, bands at 53 k-points): 16 to 17 s each on 16 vCPUs (AMD EPYC), summing to 49 s.", "Together these used 66 vCPU-minutes."]}}